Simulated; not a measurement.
{"formula": "Ta4WMo3", "space_group": "Pmmm", "property": "plasma frequency and Fermi velocity", "method": {"name": "r²SCAN", "program": "The DFT code and BoltzTraP2 26.3.1", "known_error": "In our tests on 28 metals, its plasma frequencies missed the measured ones by 13% in the median and were mostly too high, most of all in the magnets Fe and FeSn, at 1.7 and 2.6 times the measured."}, "notes": ["BoltzTraP2 interpolated the bands from 12299 irreducible k-points. The sums over the Fermi surface are at 300 K, without spin–orbit coupling. The plasma frequency is Drude's, unscreened. All electrons are taken to have one mean free path λ, which isn't calculated. Correlations that make electrons heavier are left out."], "structure": {"cell": {"a": 3.222, "b": 4.55, "c": 9.097}, "sites": [["Ta", "1a", 0, 0, 0], ["Ta", "1c", 0, 0, 0.5], ["Ta", "2r", 0, 0.5, 0.2511], ["W", "1f", 0.5, 0.5, 0], ["Mo", "1h", 0.5, 0.5, 0.5], ["Mo", "2s", 0.5, 0, 0.2495]], "relaxed_in": "r²SCAN", "starting_structure": "a calculated one from the Alexandria database"}, "values": {"plasma_frequency_eV": 7.5, "rms_fermi_velocity_1e5_m_per_s": 7.51, "resistivity_times_mean_free_path_1e-16_ohm_m2": 7.28, "lowest_plasma_frequency_eV": 7.01, "highest_plasma_frequency_eV": 7.9, "resistivity_times_mean_free_path_along_best_axis_1e-16_ohm_m2": 6.48, "resistivity_times_mean_free_path_along_worst_axis_1e-16_ohm_m2": 8.29}, "ground_state": {"method": "r²SCAN", "program": "dft", "energy_above_hull_meV_per_atom": 7, "magnetic_order": "none"}, "notes_on_the_results": {"notes": ["The plasma frequency is 7.90 eV along a, 7.55 along b and 7.01 along c, with a root mean square of 7.50. On their own k-mesh, these sums have 0.64 states per eV and atom at the Fermi level.", "The resistivity times λ is 6.48 × 10⁻¹⁶ Ω m² along a, 7.29 along b and 8.29 along c, with a harmonic mean of 7.28."]}, "run_times": {"this_property": ["r²SCAN single point with band energies (8 atoms, 324 k-points, bands at 112 k-points): 20 s on 4 vCPUs (AMD EPYC).", "r²SCAN single point with band energies, 20 runs (8 atoms, 324 k-points): from 9 s (bands at 249 k-points) to 27 s (bands at 1,537 k-points) on 16 vCPUs (AMD EPYC), summing to 6.1 min.", "BoltzTraP2, band interpolation and Boltzmann transport, 4 runs (8 atoms, 10 bands): from 15 s (632 irreducible k-points) to 26 s (1,690 irreducible k-points) on 4 vCPUs (AMD EPYC), summing to 79 s.", "BoltzTraP2, band interpolation and Boltzmann transport, 2 runs (8 atoms, 10 bands): 3.0 min (4,620 irreducible k-points) and 11 min (12,299 irreducible k-points) on 32 vCPUs (AMD EPYC).", "Together these used 9.1 vCPU-hours."]}}